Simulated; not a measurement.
{"formula": "H3PO3", "space_group": "Pna2_1", "property": "refractive index and optical absorption", "method": {"name": "r²SCAN+rVV10 by independent particles, moved to HSE06's gap, without excitons, local fields, phonons or spin–orbit coupling", "program": "dft", "known_error": "In our tests on three crystals of molecules or rare-gas atoms the refractive index was 6 to 9% too high, partly because their relaxed cells are denser than the measured ones."}, "notes": ["The onsets rest on HSE06's gap, which is too narrow in such crystals, and leave out excitons, which lower a real edge and so take back much of that error, or reverse it. In our two tests, that gap lay 0.3 and 0.4 eV above the measured edge of absorption.", "Coordinates of k are in the reciprocal axes of the conventional cell.", "The remaining notes are on the crystal's structure and ground state.", "In a crystal of molecules, the gap in r²SCAN+rVV10 was typically 35 to 45% narrower than by G₀W₀ in our tests."], "caution": "The crystal's structure or ground state is in some doubt; see the notes after the results.", "structure": {"cell": {"a": 7.05, "b": 11.937, "c": 6.6}, "sites": [["H", "4a", 0.0109, 0.1513, 0], ["H", "4a", 0.0361, 0.2339, 0.4462], ["H", "4a", 0.0896, 0.5623, 0.4394], ["H", "4a", 0.1768, 0.9791, 0.7749], ["H", "4a", 0.2077, 0.5977, 0.866], ["H", "4a", 0.1973, 0.3093, 0.734], ["P", "4a", 0.0185, 0.8774, 0.2986], ["P", "4a", 0.0474, 0.623, 0.7513], ["O", "4a", 0.0098, 0.2545, 0.2998], ["O", "4a", 0.0377, -0.0024, 0.77], ["O", "4a", 0.1059, 0.6321, 0.5249], ["O", "4a", 0.0872, 0.2035, 0.6643], ["O", "4a", 0.1031, 0.4635, 0.291], ["O", "4a", 0.2356, 0.8829, 0.2581]], "relaxed_in": "r²SCAN+rVV10", "starting_structure": "a calculated one from the Materials Project"}, "values": {"refractive_index_at_long_wavelengths": 1.53, "electronic_permittivity": 2.35, "refractive_index_at_589_nm": 1.54, "refractive_index_at_589_nm_by_polarisation": {"along a": 1.54, "along b": 1.56, "along c": 1.53}, "birefringence_at_long_wavelengths": 0.026, "birefringence_at_589_nm": 0.027, "abbe_number": 78, "onset_of_direct_absorption_at_1_per_μm_eV": 9.1, "onset_above_band_gap_eV": 0.07, "onset_of_direct_absorption_at_10_per_μm_eV": 9.19, "direct_absorption_at_589_nm_per_μm": 0, "efficiency_of_an_ideal_solar_cell_0.5_μm_thick_by_direct_absorption_percent": 0.0}, "ground_state": {"method": "r²SCAN+rVV10", "program": "dft", "energy_above_hull_meV_per_atom": 6, "magnetic_order": "none"}, "notes_on_the_results": {"notes": ["Every transition is moved up by 1.23 eV, which makes the least direct gap 9.10 eV, as in HSE06. The band gap in HSE06 is 9.03 eV, and without phonons nothing is absorbed between the two.", "The transition across r²SCAN+rVV10's least direct gap, at a point near k = (0.48, 0.5, 0.28), is weak: its Kane energy 2|p|²/m is 0.06 eV, as a mean over polarisations (0.17 along a, 0.00 along b and 0.01 along c). The first transition at that point whose mean Kane energy is 1 eV or more lies 0.39 eV higher. But absorption is strong just above that gap, so the transition across the least direct gap doesn't describe the edge.", "The polarisations' onsets lie close together: their spread, from where one reaches 1 per μm to where all do, is 0.01 eV.", "Up to 16 eV, the mean ε₂, smoothed by 0.1 eV, has peaks of 2.6 at 10.5 eV and 2.7 at 12.1 eV.", "The remaining notes are on the crystal's structure and ground state.", "Learned potentials relaxed some other structures of this formula and put them higher, and DFT didn't calculate them, so one may still be lower."]}, "run_times": {"this_property": ["HSE06 single point with band energies (56 atoms, 12 k-points, bands at 10 k-points): 56 s on 16 vCPUs (AMD EPYC).", "r²SCAN+rVV10 single point with independent-particle optics (56 atoms, 36 k-points, 18-point k-mesh for the optics, 264 bands, k·p interpolation between the k-points): 63 s on 16 vCPUs (AMD EPYC).", "r²SCAN+rVV10 single point with independent-particle optics (56 atoms, 36 k-points, 1 k-point for the optics, 112 empty bands): 37 s on 16 vCPUs (AMD EPYC).", "Together these used 42 vCPU-minutes."]}}